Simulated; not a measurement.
{"formula": "Mn2GeS4", "space_group": "Pnma", "property": "lattice thermal conductivity", "of": {"temperature_K": 300}, "method": {"name": "the phonons' Boltzmann equation with three-phonon, four-phonon and isotope scattering but none by spins, and wave-like tunnelling between branches, on forces from r²SCAN", "program": "The DFT code, phono3py 4.13 and FourPhonon 1.3, with our own scripts for the force constants", "known_error": "In our test of r²SCAN near 300 K on 44 crystals that are bonded in three dimensions, it lay typically 13% above single crystals' measured values and 50% above polycrystals', and one in ten was off by a factor of 2. None of those was a metal or a magnet, or held hydrogen."}, "notes": ["The crystal is taken as perfectly ordered, and any mixing of its elements on one kind of site, as in a solid solution, would usually lower the conductivity, and greatly if their masses differ widely.", "The conductivity is a mean over directions, for the perfect lattice as it is at 0 K, whether or not that survives to this temperature.", "The force constants were fitted to the forces in 50 randomly displaced supercells, with Born charges found by perturbation theory with PBEsol+U, on the crystal as relaxed in that, with a U of 3.9 eV on Mn.", "The forces are those of the antiferromagnetic state that was calculated, at 0 K. Heat that the spins carry is left out, and so is their scattering of phonons. That scattering would lower the lattice's part, above all where the spins are disordered. In our test at 300 K, MnF₂, MnO and MnTe, and NiO and Fe₂O₃ with a U, came out at 0.7 to 1.4 times their measured conductivities, but Cr₂O₃ at 3.4 times.", "The strongest bonds set the cubic forces' share, which says little of a loosely held atom.", "The carriers' medians are weighted by the heat that each mode carries, and that of the free path needn't be the product of the other two. These medians follow whichever modes still carry the heat, so more scattering can raise them.", "Branches are counted from the lowest at each wavevector.", "The phonons' mesh has 189 wavevectors, and a listed mode's share of the heat is that of all its equivalent wavevectors together. The modes nearest Γ also stand for the longer waves that the mesh misses, so their shares, and those of the lowest frequencies, depend on the mesh.", "Tunnelling between branches is in the conductivity, and is left out of the shares of the heat and of the medians.", "An element's sites are numbered in the order in which the structure lists them.", "The heat capacity and the diffusivity too are the vibrations' alone.", "Wavevectors q are in the reciprocal axes of the conventional cell.", "The remaining notes are on the crystal's structure and ground state.", "r²SCAN can choose the wrong magnetic order, or give one to a crystal that really has none."], "caution": "The crystal's structure or ground state is in some doubt; see the notes after the results.", "values": {"conductivity_W_per_m_K": 2.4, "conductivity_by_axis_W_per_m_K": {"a": 1.6, "b": 2.4, "c": 3.2}, "isotopically_pure_conductivity_W_per_m_K": 2.4, "conductivity_in_100_nm_grains_W_per_m_K": 1.7, "conductivity_by_axis_within_one_100_nm_grain_W_per_m_K": {"a": 1.2, "b": 1.7, "c": 2.1}, "frequency_below_which_heat_is_carried_in_100_nm_grains_cm-1": {"50%": 53, "90%": 122}, "percent_of_heat_by_the_lowest_three_branches_in_100_nm_grains": 61, "lattice_thermal_diffusivity_mm2_per_s": 1.3, "isochoric_heat_capacity_MJ_per_m3_K": 1.86, "heat_carriers": {"median_free_path_nm": 35, "median_speed_km_per_s": 2.7, "median_lifetime_ps": 11, "percent_of_heat_capacity_that_carries_half_the_heat": 0.43}, "frequency_below_which_heat_is_carried_cm-1": {"50%": 42, "90%": 93}, "percent_of_heat_by_frequency_cm-1": {"0 to 40": 48, "40 to 60": 24, "60 to 80": 14, "80 to 100": 4, "100 to 120": 2, "120 to 140": 2, "140 to 160": 1, "over 160": 4}, "percent_of_heat_by_branch": {"1": 18, "2": 30, "3": 23, "4": 3, "5": 8, "6": 1, "7 to 84": 17}, "modes_that_carry_the_most_heat": [{"branch": 3, "at": "q = (0, 0, 1/9)", "equivalent_wavevectors": 2, "frequency_cm-1": 38, "speed_km_per_s": 6.1, "lifetime_ps": 48, "percent_of_heat": 9.6}, {"branch": 2, "at": "q = (0, 1/7, 1/9)", "equivalent_wavevectors": 4, "frequency_cm-1": 28, "speed_km_per_s": 3.1, "lifetime_ps": 61, "percent_of_heat": 5.9}, {"branch": 3, "at": "q = (0, 1/7, 0)", "equivalent_wavevectors": 2, "frequency_cm-1": 32, "speed_km_per_s": 4.8, "lifetime_ps": 39, "percent_of_heat": 5.4}, {"branch": 2, "at": "q = (1/3, 0, 1/9)", "equivalent_wavevectors": 4, "frequency_cm-1": 33, "speed_km_per_s": 3.0, "lifetime_ps": 44, "percent_of_heat": 5.1}, {"branch": 2, "at": "q = (1/3, 1/7, 1/9)", "equivalent_wavevectors": 8, "frequency_cm-1": 38, "speed_km_per_s": 2.9, "lifetime_ps": 19, "percent_of_heat": 3.4}, {"branch": 3, "at": "q = (0, 1/7, 1/9)", "equivalent_wavevectors": 4, "frequency_cm-1": 47, "speed_km_per_s": 5.2, "lifetime_ps": 11, "percent_of_heat": 3.2}, {"branch": 5, "at": "q = (1/3, 1/7, 0)", "equivalent_wavevectors": 4, "frequency_cm-1": 53, "speed_km_per_s": 4.4, "lifetime_ps": 9.6, "percent_of_heat": 2.4}, {"branch": 5, "at": "q = (1/3, 1/7, 1/9)", "equivalent_wavevectors": 8, "frequency_cm-1": 61, "speed_km_per_s": 4.3, "lifetime_ps": 5.6, "percent_of_heat": 2.3}], "heat_capacity_weighted_anharmonic_linewidth_percent_of_frequency": 3.1, "cubic_forces_at_classical_thermal_displacements_percent_of_harmonic": 19, "four_phonon_percent_of_heat_carrying_phonons_scattering": 9, "tunnelling_percent_of_conductivity": 12}, "structure": {"cell": {"a": 12.717, "b": 7.403, "c": 6.021}, "sites": [["Mn", "4a", 0, 0, 0], ["Mn", "4c", 0.2287, 0.25, 0.4933], ["Ge", "4c", 0.4105, 0.25, 0.9146], ["S", "4c", 0.0702, 0.25, 0.7426], ["S", "4c", 0.4073, 0.25, 0.2789], ["S", "8d", 0.1677, 0.5157, 0.2495]], "relaxed_in": "r²SCAN", "starting_structure": "a calculated one from the Materials Project"}, "ground_state": {"method": "r²SCAN", "program": "dft", "energy_above_hull_meV_per_atom": 0, "magnetic_order": "antiferromagnetic"}, "notes_on_the_results": {"notes": ["The conductivity would be 9% higher without four-phonon scattering, and unchanged in the relaxation-time approximation.", "Our own correction for the longest sound waves, which phono3py's mesh samples poorly, gives 16% of the conductivity.", "The grains' walls are taken to scatter every phonon. The conductivity in grains includes 0.30 W/(m K) of tunnelling, which was calculated again with the walls' scattering added to the modes' widths. The values by axis within one grain include tunnelling.", "Tunnelling isn't calculated again for the mean values without four-phonon scattering and with one isotope of each element, but is held at 0.30 W/(m K).", "By the fitted force constants, the lowest optical mode at Γ is 52 cm⁻¹, moving the atoms mostly along b, with 46% of its kinetic energy on Mn (40% on Mn1), 35% on S (16% on S1 and 10% on S3) and 19% on Ge; and the lowest mode of the waves that double the cell, at q = (1/2, 0, 0), is 34 cm⁻¹, moving the atoms mostly along c, with 39% of its kinetic energy on S (19% on S3 and 10% on S1), 38% on Mn (20% on Mn1 and 18% on Mn2) and 23% on Ge. Under 40 cm⁻¹ the fit can be off by tens of cm⁻¹, and can hide a weak instability. A mode can be low because its atoms are heavy, so these shares needn't show which atom is held most loosely.", "A separate calculation of its harmonic spectrum, by frozen waves, found no imaginary mode at its own wavevectors.", "The remaining notes are on the crystal's structure and ground state.", "Without a U, the gap in r²SCAN of a compound with moments on an open d shell can be several times too narrow."]}, "run_times": {"this_property": ["Drawing of randomly displaced supercells: 2 s on 4 vCPUs (AMD EPYC).", "r²SCAN single point, 54 runs (spin-polarised): from 42 s (84 atoms, 6 k-points) to 2.5 min (140 atoms, 6 k-points) on 16 vCPUs (AMD EPYC), summing to 71 min.", "PBEsol+U single point (28 atoms, 18 k-points, spin-polarised): 23 s on 4 vCPUs (AMD EPYC).", "PBEsol+U single point (28 atoms, 90 k-points, spin-polarised): 22 s on 16 vCPUs (AMD EPYC).", "PBEsol+U relaxation (28 atoms, 18 k-points, spin-polarised, 5 steps): 14 s on 16 vCPUs (AMD EPYC).", "PBEsol+U single point with band energies, 3 runs (28 atoms, 90 k-points, spin-polarised): from 28 s (bands at 13 k-points) to 60 s (bands at 81 k-points) on 16 vCPUs (AMD EPYC), summing to 2.2 min.", "PBEsol+U DFPT permittivity and Born charges with their ground state (28 atoms, 48 k-points, 192-point k-mesh for the field's response in a reduced basis, spin-polarised): 11 min on 32 vCPUs (AMD EPYC).", "phono3py and FourPhonon, phonon Boltzmann transport with three-phonon scattering and randomly sampled four-phonon processes, after a fit of force constants to given forces (28 atoms, 189 three-phonon q-points): 5.0 min on 16 vCPUs (Intel Xeon).", "Together these used 27 vCPU-hours."]}}